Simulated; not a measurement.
{"formula": "Pd2Pt5Ga", "space_group": "Pbam", "property": "Bader charges", "method": {"name": "r²SCAN, with Bader's analysis of the density", "program": "our DFT code", "known_error": "In our tests on over 100 crystals, our DFT code's and VASP's mean charges of an element differed by 0.01 e in the median, and by about 0.3 e at most, in perchlorates, where our DFT code's match a calculation with all the electrons."}, "notes": ["Sites are numbered by element in the order of the structure's list, and are given only where an element's atoms differ by 0.05 e or more.", "A Bader charge is not an oxidation state: in a salt it's usually smaller, and in an alloy it also counts how the atoms share the space.", "Our own script averages the atoms' charges, and gives any maximum of the density on a bond between two like atoms of a non-metal or metalloid to those atoms.", "Electrons between the atoms, as in an electride, count as an atom's unless the density has a maximum there.", "The values leave out spin–orbit coupling."], "values": {"mean_charges_e": {"Pd": 0.03, "Pt": -0.2, "Ga": 0.91}, "charges_of_unlike_sites_e": {"Pt1": -0.25, "Pt2": -0.2, "Pt3": -0.17}, "mean_basin_volumes_Å3": {"Pd": 14.1, "Pt": 16.3, "Ga": 10.6}}, "structure": {"cell": {"a": 5.5, "b": 10.987, "c": 3.978}, "sites": [["Pd", "4g", 0.22, 0.385, 0], ["Pt", "2b", 0, 0, 0.5], ["Pt", "4g", 0.2224, 0.1312, 0], ["Pt", "4h", 0.0263, 0.7444, 0.5], ["Ga", "2d", 0, 0.5, 0.5]], "relaxed_in": "r²SCAN", "starting_structure": "a calculated one from the Alexandria database"}, "ground_state": {"method": "r²SCAN", "program": "our DFT code", "energy_above_hull_meV_per_atom": 12, "magnetic_order": "none"}, "run_times": {"this_property": ["Our DFT code, r²SCAN single point with Bader charges (16 atoms, 378 k-points): 14 s on 16 vCPUs (AMD EPYC)."]}}